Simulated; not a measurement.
{"formula": "CrO2Cl2", "space_group": "P2_1", "property": "relaxed structure and formation energy", "method": {"name": "r²SCAN+rVV10", "program": "dft", "known_error": "On crystals of molecules or chains in our tests, it missed measured formation enthalpies by 0.07 eV per atom and volumes by 3% on average. Its competing phases and elements may have used any of our builds. Put on one zero, their energies agreed within 0.13 meV per atom in nine of ten, but about one magnetic run in fifty ended in another state."}, "notes": ["The hull is built from a list of measured and predicted phases of these elements, in the same method. Most of those were relaxed by a learned potential and then loosely by DFT, which in a few left the potential's cell as it was.", "In our tests the cohesive energies of 22 transition metals missed by 0.4 eV per atom on average, and a compound carries its elements' errors in proportion.", "The cohesive energy is relative to free atoms, and not to free molecules.", "A label such as Cl1 counts that element's sites, in the structure's order.", "Our list of phases has no other structure of this formula, so none was compared.", "In a crystal of molecules, the gap in r²SCAN+rVV10 was typically 35 to 45% narrower than by G₀W₀ in our tests."], "values": {"formation_energy_eV_per_atom": -1.336, "energy_above_hull_meV_per_atom": 94, "cohesive_energy_eV_per_atom": 3.75, "band_gap_eV": 2.46, "gap_is_direct": false, "least_direct_gap_eV": 2.56, "density_g_per_cm3": 2.51, "volume_Å3_per_atom": 20.47, "magnetic_order": "none", "dimensions_of_bonding": 0, "is_polar": true, "nearest_neighbours_Å": {"Cr–O": 1.56, "Cr–Cl": 2.1}, "neighbours": {"Cr": "2 O at 1.56 Å (109° apart) and 2 Cl at 2.10 and 2.11 Å [CrO₂Cl₂ tetrahedron]", "Cl1": "1 Cr at 2.11 Å", "Cl2": "1 Cr at 2.10 Å", "O1": "1 Cr at 1.56 Å", "O2": "1 Cr at 1.56 Å"}, "lowest_mixture_of_other_formulas": [{"formula": "CrO2", "space_group": "P4_2/mnm", "share_of_atoms": 0.6, "formation_energy_eV_per_atom": -2.245, "structure_is_from": "the Materials Project"}, {"formula": "Cl2", "space_group": "Cmce", "share_of_atoms": 0.4, "formation_energy_eV_per_atom": -0.207, "structure_is_from": "the Materials Project"}], "energy_above_that_mixture_meV_per_atom": 94}, "structure": {"cell": {"a": 6.306, "b": 4.817, "c": 7.039, "beta": 106.79}, "sites": [["Cr", "2a", 0.1559, 0, 0.2714], ["Cl", "2a", 0.2885, 0.1279, 0.5687], ["Cl", "2a", 0.3569, 0.133, 0.097], ["O", "2a", 0.0824, 0.6194, 0.8135], ["O", "2a", 0.144, 0.6766, 0.2647]], "relaxed_in": "r²SCAN+rVV10", "before_relaxation": {"source": "a calculated one from the Materials Project", "space_group": "P2_1", "cell": {"a": 6.984, "b": 5.413, "c": 7.737, "beta": 106.03}, "sites": [["Cr", "2a", 0.1637, 0, 0.2751], ["Cl", "2a", 0.2775, 0.1118, 0.5475], ["Cl", "2a", 0.3449, 0.1206, 0.1119], ["O", "2a", 0.0539, 0.6112, 0.8014], ["O", "2a", 0.1533, 0.7067, 0.2681]]}}, "notes_on_the_results": {"notes": ["DFT reaches this structure both by itself and after a learned potential has taken the relaxation's first steps. No distortion of lower symmetry was looked for, except any that an order of spins or orbitals brings, so the crystal may be unstable against one.", "The strongest bonds, judged by their lengths, form separate CrCl₂O₂ groups, and the shortest contact between those is O–O at 3.01 Å.", "The formation energy is relative to antiferromagnetic bcc Cr, Cl₂ molecules and O₂ molecules.", "No lower state came from starting with parallel or opposed spins.", "The band gap is indirect, from the zone-boundary point k = (0, 0.5, 0) to the zone-boundary point k = (0.5, 0, 0). The least direct gap lies at Γ. Here k is in the reciprocal axes of the conventional cell."]}, "run_times": {"relaxation_and_ground_state": ["r²SCAN+rVV10 single point, 3 runs (10 atoms, 36 k-points): from 13 s (spin-polarised) to 18 s (light settings) on 4 vCPUs, summing to 49 s.", "r²SCAN+rVV10 single point, 7 runs (spin-polarised, light settings): from 9 s (10 atoms, 72 k-points) to 12 s (20 atoms, 36 k-points) on 16 vCPUs (AMD EPYC), summing to 72 s.", "r²SCAN+rVV10 relaxation, 3 runs (10 atoms): from 6 s (48 k-points, 2 steps) to 13 s (36 k-points, 11 steps) on 16 vCPUs (AMD EPYC), summing to 28 s.", "r²SCAN+rVV10 relaxation, 2 runs (10 atoms): 15 s (36 k-points, 5 steps) and 19 s (24 k-points, 7 steps) on 4 vCPUs (AMD EPYC).", "r²SCAN+rVV10 single point with band energies (10 atoms, 48 k-points, bands at 115 k-points): 12 s on 16 vCPUs (AMD EPYC).", "r²SCAN+rVV10 single point with band energies, 2 runs (10 atoms, 48 k-points): 9 s (bands at 10 k-points) and 18 s (bands at 57 k-points) on 4 vCPUs (AMD EPYC).", "Together these used 37 vCPU-minutes."]}}